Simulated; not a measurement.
{"formula": "InAlF4", "space_group": "C2/c", "property": "Seebeck coefficient against doping and temperature", "of": {"carriers": "holes"}, "method": {"name": "Boltzmann equation at a constant relaxation time, on HSE06's bands with spin–orbit coupling, as our own script fitted them to its levels and r²SCAN's", "program": "The DFT code and BoltzTraP2 26.3.1", "known_error": "In our only tests with gaps over 1 eV in r²SCAN, on three oxides and TiCoSb, whose gaps reach 2.2 eV, it fell short of all 14 measured coefficients, typically by a third."}, "notes": ["BoltzTraP2 interpolated the bands from 598 k-points that symmetry leaves distinct, and misses further points near the edges by about 3 meV.", "Each mass is that of one parabolic band with as many holes and the same conductivity or Seebeck coefficient.", "While one sign of carrier conducts, the coefficient depends on how the relaxation time changes with energy, and not on its length. The second set of values has scattering in proportion to the density of states, which in doped crystals missed measurements by more, nearly always falling short, and sometimes had the wrong sign.", "The highest power factor is sought among the dopings of 10¹⁷ to 10²¹ per cm³ that give the coefficient the carriers' own sign, and leave the Fermi level within 0.5 eV of the gap.", "Doping only moves the Fermi level in the static crystal's bands, which is crude at 10²¹ per cm³. Phonon drag and polarons are left out, and whether the crystal can be so doped or so heated isn't calculated.", "The remaining notes are on the crystal's structure and ground state.", "The gap of a halide in r²SCAN is typically 25 to 35% too narrow, by our tests."], "caution": "Some of these results are doubtful; see the notes after them.", "structure": {"cell": {"a": 13.576, "b": 4.956, "c": 5.133, "beta": 111.31}, "sites": [["In", "4e", 0, 0.2401, 0.25], ["Al", "4c", 0.25, 0.25, 0], ["F", "8f", 0.1158, 0.3527, 0.8809], ["F", "8f", 0.219, 0.0267, 0.6956]], "relaxed_in": "r²SCAN", "starting_structure": "a calculated one from the Alexandria database"}, "values": {"net_doping_per_cm3": [1e+18, 1e+19, 1e+20, 1e+21], "seebeck_coefficient_microvolt_per_K": {"300 K": [582, 384, 188, 35], "600 K": [644, 446, 248, 68], "900 K": [680, 482, 284, 96]}, "seebeck_coefficient_with_scattering_by_density_of_states_microvolt_per_K": {"300 K": [559, 362, 175, 26], "600 K": [630, 431, 235, 53], "900 K": [664, 465, 267, 75]}, "seebeck_coefficient_by_axis_microvolt_per_K": {"best conducting": {"300 K": [582, 384, 188, 35], "600 K": [645, 446, 248, 68], "900 K": [681, 482, 285, 97]}, "second": {"300 K": [582, 383, 188, 34], "600 K": [644, 446, 248, 67], "900 K": [680, 481, 283, 93]}, "third": {"300 K": [526, 329, 140, 36], "600 K": [607, 409, 216, 70], "900 K": [658, 459, 264, 99]}}, "conductivity_over_relaxation_time_1e18_per_ohm_m_s": {"300 K": [0.027, 0.27, 2.7, 23], "600 K": [0.026, 0.26, 2.5, 22], "900 K": [0.024, 0.24, 2.4, 21]}, "conductivity_over_relaxation_time_by_axis_1e18_per_ohm_m_s": {"best conducting": {"300 K": [0.056, 0.56, 5.5, 48], "600 K": [0.053, 0.53, 5.2, 46], "900 K": [0.05, 0.5, 4.9, 44]}, "second": {"300 K": [0.025, 0.25, 2.5, 21], "600 K": [0.024, 0.24, 2.4, 21], "900 K": [0.022, 0.22, 2.2, 19]}, "third": {"300 K": [0.00046, 0.0044, 0.036, 0.18], "600 K": [0.00029, 0.0029, 0.027, 0.18], "900 K": [0.00024, 0.0024, 0.023, 0.18]}}, "fermi_level_below_the_valence_band_top_eV": {"300 K": [-0.11, -0.05, 0.02, 0.2], "600 K": [-0.28, -0.16, -0.03, 0.2], "900 K": [-0.45, -0.27, -0.09, 0.19]}, "conductivity_mass_in_electron_masses": {"300 K": [1.0, 1.0, 1.0, 1.2], "600 K": [1.1, 1.1, 1.1, 1.3], "900 K": [1.2, 1.2, 1.2, 1.3]}, "seebeck_mass_in_electron_masses": {"300 K": [2.0, 2.0, 1.9, 1.2], "600 K": [1.6, 1.6, 1.6, 1.2], "900 K": [1.4, 1.4, 1.4, 1.1]}, "highest_power_factor_over_relaxation_time_1e10_W_per_m_K2_s": {"300 K": 9.6, "600 K": 18, "900 K": 26}, "doping_at_that_power_factor_per_cm3": {"300 K": 1e+20, "600 K": 3e+20, "900 K": 4e+20}, "seebeck_coefficient_at_that_power_factor_microvolt_per_K": {"300 K": 166, "600 K": 171, "900 K": 174}, "gap_of_these_bands_eV": 3.18}, "ground_state": {"method": "r²SCAN", "program": "dft", "energy_above_hull_meV_per_atom": 22, "magnetic_order": "none"}, "notes_on_the_results": {"notes": ["The bands are r²SCAN's, corrected by a fit to HSE06's own levels at 44 k-points. Near the edges the fit misses a point that is left out of it by about 1 meV, on average.", "The bands have a gap of 3.18 eV, against a gap of 2.77 eV in r²SCAN with spin–orbit coupling.", "Within 0.3 eV of their top, the valence bands have maxima at the zone-boundary point k = (1, 0, 0) (one valley). Here k is in the reciprocal axes of the conventional cell. Valleys with a barrier of under 15 meV between them count as one.", "The values without an axis are for grains of all orientations side by side. In so low a symmetry the axes are the conductivity's principal ones, which are found anew at each doping and temperature. It can conduct under 5% as well along the third as it does at best, so the coefficient there is of little use."]}, "run_times": {"this_property": ["r²SCAN+SOC single point with band energies, 7 runs (12 atoms, 60 k-points): from 7 s (bands at 5 k-points) to 36 s (bands at 151 k-points) on 16 vCPUs (Intel Xeon), summing to 2.5 min.", "Gaussian-process model of a hybrid's correction to the bands, 3 runs: 1 s each on 4 vCPUs (Intel Xeon), summing to 3 s.", "HSE06+SOC single point with band energies, 2 runs (12 atoms, 36 k-points, light settings): 43 s (bands at 18 k-points) and 72 s (bands at 13 k-points) on 16 vCPUs (Intel Xeon).", "BoltzTraP2, band interpolation and Boltzmann transport (12 atoms, 3 bands, 598 irreducible k-points): 6 s on 4 vCPUs (Intel Xeon).", "BoltzTraP2, band interpolation and search for valleys (12 atoms, 3 bands, 598 irreducible k-points): 5 s on 4 vCPUs (Intel Xeon).", "Together these used 72 vCPU-minutes."]}}